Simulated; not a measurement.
{"formula": "K3NdBi2Se6", "space_group": "C2/m", "property": "Bader charges", "method": {"name": "r²SCAN+rVV10, with Bader's analysis of the density", "program": "our DFT code", "known_error": "In our tests on ten compounds of lanthanides with 4f in the core, our DFT code's charge on the lanthanide was 0.03 to 0.08 e higher than VASP's, and no other element's differed by more."}, "notes": ["A Bader charge is not an oxidation state: in a salt it's usually smaller, and in an alloy it also counts how the atoms share the space.", "Our own script averages the atoms' charges, and gives any maximum of the density on a bond between two like atoms of a non-metal or metalloid to those atoms.", "The values leave out spin–orbit coupling.", "The remaining notes are on the crystal's structure and ground state.", "Nd is calculated as trivalent, with its 4f electrons held in the core, so their moment and levels are left out. Its PAW file is pslibrary's, regenerated with an added f projector that was set by agreement with VASP.", "Without spin–orbit coupling, the gap in r²SCAN+rVV10 of a compound of Pb, Bi or Po can be far wider than the real one, as it is in PbTe and Bi₂Te₃.", "With spin–orbit coupling a gap in r²SCAN+rVV10 is usually too narrow, so it needn't be nearer the real one than the gap without.", "The ground state's values with spin–orbit coupling are our DFT code's without it, plus the changes that VASP finds in r²SCAN, since our DFT code can't add it with our PAW files that hold 4f electrons in the core."], "caution": "The crystal's structure or ground state is in some doubt; see the notes after the results.", "structure": {"cell": {"a": 7.417, "b": 12.848, "c": 7.985, "beta": 108.03}, "sites": [["K", "2a", 0, 0, 0], ["K", "4g", 0, 0.3325, 0], ["Nd", "2d", 0, 0.5, 0.5], ["Bi", "4h", 0, 0.1666, 0.5], ["Se", "4i", 0.2368, 0, 0.7154], ["Se", "8j", 0.239, 0.3325, 0.715]], "relaxed_in": "r²SCAN+rVV10", "starting_structure": "a calculated one from the Alexandria database"}, "values": {"mean_charges_e": {"K": 0.8, "Nd": 1.89, "Bi": 1.2, "Se": -1.11}, "mean_basin_volumes_Å3": {"K": 21.5, "Nd": 20.2, "Bi": 23.8, "Se": 38.2}}, "ground_state": {"method": "r²SCAN+rVV10", "program": "our DFT code", "energy_above_hull_meV_per_atom": 0, "magnetic_order_without_4f_moments": "none"}, "notes_on_the_results": {"notes": ["The remaining notes are on the crystal's structure and ground state.", "The ground state's band edges weren't searched for again with spin–orbit coupling, so its gap with that may be too wide."]}, "run_times": {"this_property": ["Our DFT code, r²SCAN+rVV10 single point with Bader charges (12 atoms, 108 k-points): 14 s on 16 vCPUs (Intel Xeon)."]}}